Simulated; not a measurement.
{"material": "amorphous SiO₂/largely crystalline HfO₂ with an oxide layer of 75% Ge and 25% Ca", "family": "dipole layers between amorphous silica and largely crystalline hafnia", "design": {"dopant": "Ge", "codopant": "Ca", "share": 25}, "added_cations_1e14_per_cm2": {"Ca": 1.81, "Ge": 5.44}, "method": "Learned potentials made this structure. NEP89 quenched the two films, and PET-MAD relaxed them, and then, with every mass set to 25 u, melted the middle of the stack at 5000 K, held it at 3200 K for 4.5 ps, cooled it to 1400 K in 9 ps and then to 100 K, and relaxed it. r²SCAN at 500 eV (PAW, Γ point, dipole correction) then relaxed it for up to 12 steps, towards 0.12 eV/Å. Atoms tagged 0 stayed where the potentials put them, and those tagged 2 moved as one body. The undoped stacks' and crystalline oxides' values were calculated beforehand in the DFT code, with the same PAW files. A threshold shift is the vacuum step of a blank, which is the same stack with a layer of HfO₂, less this stack's.", "check_against_measurements": "This method missed its check: for six elements, differences between mean shifts were 0.32 V off, where 0.25 was allowed and predicting no change gives 0.44. That supports a large change's direction, and not its size. The other quantities are unchecked. No measured shift was compared for Ca. No measured shift was compared for Ge.", "limits": "There is no silicon channel, gate metal or fixed charge, and the layer was put at the interface by hand. The potentials have no explicit long-range electrostatics. PET-MAD's energies favour large dipoles more than r²SCAN's do, so it probably exaggerates differences between layers. The slab's free faces can set its gap. The melt's height is fixed by an assumed volume for each oxide, which the added thickness mostly repeats.", "note": "This is one small glass. Its step scatters from glass to glass by 0.6 to 1.2 V, depending on the layer, so only the mean of many is a prediction. A state's shares are as the DFT code divides it among the atoms, and another division would give other shares.", "zero_of_the_shifts": "The blank only adds HfO₂ to HfO₂, which should shift nothing, yet its vacuum step lies 0.26 ± 0.05 V from that of the stack with no layer, for an unknown cause. So the zero of these shifts is unsure by about that much, and those from the blank were mostly more negative than the measured ones. This layer's mean shift is negative from the blank and positive from the stack with no layer, so the calculation doesn't show which way it moves a threshold.", "threshold_shift_of_all_cells_V": {"mean": -0.26, "standard_error": 0.087, "cells": 128, "mean_from_the_stack_with_no_layer": 0.005}, "r2SCAN": {"vacuum_step_hafnia_less_silica_eV": -1.274, "slab_gap_eV": 3.849, "highest_filled_state_shares": {"O": 0.94, "Si": 0.0, "Hf": 0.05, "Ge": 0.0, "Ca": 0.01}, "lowest_empty_state_shares": {"O": 0.56, "Si": 0.01, "Hf": 0.19, "Ge": 0.22, "Ca": 0.01}, "threshold_shift_V": 0.008, "largest_force_left_eV_per_angstrom": 0.092, "dopants": {"Ca": {"effective_coordination_number": 5.7, "oxygen_bond_angstrom": 2.411, "share_of_its_oxygens_on_Si": 0.09, "share_of_its_oxygens_on_Hf": 0.82}, "Ge": {"effective_coordination_number": 4.15, "oxygen_bond_angstrom": 1.784, "share_of_its_oxygens_on_Si": 0.23, "share_of_its_oxygens_on_Hf": 0.64}}, "Si_O_Si_bridges": 43, "oxygens_on_one_Si": 10, "O_O_bonds": 0}, "structure_from_the_learned_potentials": {"cell_angstrom": [10.5, 10.5, 29.0], "elements": "O O Si O O O O O O Si Si O Si Si Si O O O Si O O O Si O O O Si Si O O Si O O O Si O Si O O Si O O O O O Si O Si O Si Si O O Si Si Si O O O O O Si O O O O Si Si O O O O Hf O O Hf Hf O O Hf O O O Hf O O O O O O O O O Hf O O O Hf Hf O O Hf O Hf O O Hf O Hf O Hf O O O Hf O Hf Hf O O O O O Hf Hf O Hf Hf Hf Hf O O O O O O Hf O O O O Hf O O O O O O O Ge Ge O O O O Ge O Ge O Ge Ca O O Ca O Ge", "tags": "0111101110000010111110111110000101101110001000100110001101101110110101012112212111112221121122221122211112222121211112222211211211111122112222221111111111111111111111", "positions_angstrom": [[4.499, 5.243, 8.008], [1.692, 3.118, 10.049], [8.147, 6.098, 12.411], [6.969, 5.149, 17.885], [5.447, 2.23, 12.044], [5.368, 9.921, 7.838], [9.567, 6.923, 12.295], [10.129, 1.427, 11.572], [8.935, 9.392, 16.363], [0.792, 3.009, 8.658], [7.914, 2.068, 6.384], [8.447, 5.785, 8.517], [2.76, 0.124, 5.644], [0.438, 2.083, 5.874], [7.764, 6.485, 9.757], [2.792, 8.955, 5.23], [2.989, 7.861, 11.602], [8.588, 7.848, 10.06], [4.35, 6.513, 14.402], [9.626, 9.471, 11.885], [7.392, 2.221, 17.772], [0.823, 3.657, 5.489], [2.161, 8.948, 10.721], [6.158, 1.226, 9.806], [7.942, 5.424, 10.959], [0.75, 8.156, 10.339], [1.301, 3.969, 11.438], [3.788, 9.513, 8.031], [1.086, 4.467, 7.94], [6.609, 2.054, 5.379], [2.963, 7.455, 6.061], [6.724, 3.232, 15.48], [4.731, 3.863, 5.754], [5.846, 3.885, 9.921], [5.164, 5.314, 9.473], [4.02, 1.155, 5.225], [3.129, 6.255, 11.661], [10.17, 2.96, 14.165], [7.585, 8.676, 14.286], [8.201, 5.135, 7.06], [9.337, 1.757, 5.631], [6.716, 5.608, 6.491], [10.17, 3.976, 11.511], [8.079, 3.522, 7.088], [2.84, 0.066, 7.263], [6.01, 0.874, 8.254], [6.184, 6.586, 9.456], [5.057, 2.26, 5.912], [9.622, 5.495, 6.29], [9.446, 2.689, 10.847], [6.31, 2.561, 10.723], [3.342, 8.028, 7.538], [1.396, 0.926, 5.184], [5.08, 5.308, 6.479], [1.183, 3.525, 14.308], [9.808, 8.066, 11.128], [7.493, 1.018, 7.575], [1.872, 3.331, 12.818], [3.858, 5.826, 13.027], [1.676, 6.366, 6.078], [4.001, 5.663, 10.47], [6.343, 8.417, 13.286], [9.765, 2.76, 9.274], [4.261, 6.503, 5.68], [3.189, 9.498, 9.574], [7.144, 1.276, 13.999], [0.707, 5.04, 6.427], [0.221, 0.102, 12.276], [0.707, 1.94, 7.456], [1.709, 5.526, 11.429], [5.08, 1.998, 7.524], [7.87, 2.674, 11.288], [9.072, 4.763, 22.278], [3.825, 8.46, 17.102], [5.954, 9.79, 12.489], [3.821, 2.176, 23.383], [7.321, 2.177, 23.385], [3.904, 5.501, 17.701], [5.57, 6.126, 23.758], [3.915, 6.129, 19.772], [1.981, 10.264, 20.068], [5.489, 7.562, 19.348], [9.351, 10.234, 20.191], [0.29, 9.938, 15.669], [0.317, 8.9, 22.002], [9.073, 3.321, 23.807], [3.82, 8.899, 21.998], [5.488, 10.332, 20.131], [8.786, 1.715, 15.842], [3.824, 6.177, 21.799], [5.543, 2.416, 19.718], [2.535, 7.481, 18.912], [7.315, 8.898, 22.0], [9.065, 10.012, 22.285], [7.318, 6.179, 21.799], [9.066, 0.877, 23.757], [8.737, 7.473, 19.081], [9.145, 9.262, 18.472], [5.568, 10.015, 22.288], [7.325, 3.649, 21.991], [2.07, 3.318, 23.801], [0.338, 1.335, 19.802], [5.549, 5.052, 20.207], [5.598, 4.415, 16.765], [8.91, 5.015, 20.195], [0.321, 6.18, 21.798], [5.573, 4.765, 22.276], [5.569, 0.88, 23.764], [0.317, 7.422, 23.388], [6.687, 7.971, 16.912], [3.819, 7.423, 23.388], [8.055, 4.941, 13.514], [9.064, 8.567, 23.812], [7.333, 10.208, 18.426], [8.271, 3.058, 14.055], [0.508, 8.861, 17.744], [2.316, 9.422, 18.26], [0.319, 2.176, 23.381], [2.068, 6.123, 23.754], [3.823, 3.647, 21.989], [2.069, 0.877, 23.754], [0.316, 0.928, 21.798], [4.263, 2.872, 17.039], [7.146, 1.29, 19.718], [7.315, 7.423, 23.389], [1.24, 6.188, 17.079], [5.59, 9.144, 18.15], [2.068, 10.01, 22.282], [7.337, 6.045, 19.596], [3.656, 1.278, 16.004], [5.019, 7.953, 14.082], [5.683, 0.428, 16.29], [2.247, 5.013, 20.079], [9.055, 2.268, 19.598], [3.826, 0.928, 21.8], [2.068, 8.566, 23.81], [3.913, 1.388, 19.786], [10.297, 3.692, 17.521], [7.316, 0.929, 21.801], [0.321, 3.648, 21.987], [5.566, 8.57, 23.816], [2.072, 4.762, 22.276], [9.069, 6.125, 23.756], [5.571, 3.323, 23.802], [3.016, 6.707, 15.29], [2.106, 2.788, 15.429], [0.883, 5.134, 14.573], [2.085, 2.243, 19.327], [0.315, 0.231, 13.872], [0.342, 6.487, 15.527], [7.002, 1.515, 16.07], [9.07, 6.554, 15.803], [6.883, 7.163, 12.408], [3.949, 0.255, 18.12], [4.196, 1.007, 14.133], [8.012, 7.979, 15.817], [0.658, 8.127, 15.01], [5.618, 0.882, 13.17], [5.37, 5.583, 15.214], [9.224, 2.376, 17.612], [0.243, 6.106, 19.441], [1.669, 10.213, 11.62], [10.234, 0.821, 17.846], [2.042, 3.819, 17.621], [2.069, 0.042, 16.409], [2.965, 6.873, 17.041]]}, "structure_after_r2SCAN": {"cell_angstrom": [10.5, 10.5, 29.0], "elements": "O O Si O O O O O O Si Si O Si Si Si O O O Si O O O Si O O O Si Si O O Si O O O Si O Si O O Si O O O O O Si O Si O Si Si O O Si Si Si O O O O O Si O O O O Si Si O O O O Hf O O Hf Hf O O Hf O O O Hf O O O O O O O O O Hf O O O Hf Hf O O Hf O Hf O O Hf O Hf O Hf O O O Hf O Hf Hf O O O O O Hf Hf O Hf Hf Hf Hf O O O O O O Hf O O O O Hf O O O O O O O Ge Ge O O O O Ge O Ge O Ge Ca O O Ca O Ge", "tags": "0111101110000010111110111110000101101110001000100110001101101110110101012112212111112221121122221122211112222121211112222211211211111122112222221111111111111111111111", "positions_angstrom": [[4.499, 5.243, 8.008], [1.693, 3.163, 10.064], [8.148, 6.313, 12.45], [7.021, 5.664, 18.056], [5.421, 2.399, 11.962], [5.368, 9.921, 7.838], [9.597, 7.069, 12.273], [10.168, 1.572, 11.629], [9.072, 9.765, 16.465], [0.792, 3.009, 8.658], [7.914, 2.068, 6.384], [8.447, 5.785, 8.517], [2.76, 0.124, 5.644], [0.438, 2.083, 5.874], [7.777, 6.562, 9.728], [2.792, 8.955, 5.23], [3.006, 7.95, 11.597], [8.619, 7.926, 10.004], [4.362, 6.794, 14.49], [9.635, 9.602, 11.848], [7.464, 2.828, 18.084], [0.823, 3.657, 5.489], [2.169, 9.032, 10.726], [6.122, 1.257, 9.797], [7.866, 5.605, 11.024], [0.763, 8.259, 10.321], [1.311, 4.071, 11.426], [3.788, 9.513, 8.031], [1.086, 4.467, 7.94], [6.609, 2.054, 5.379], [2.963, 7.455, 6.061], [6.706, 3.564, 15.703], [4.731, 3.863, 5.754], [5.897, 3.952, 9.81], [5.201, 5.386, 9.458], [4.02, 1.155, 5.225], [3.192, 6.351, 11.707], [10.246, 3.185, 14.338], [7.625, 8.907, 14.439], [8.201, 5.135, 7.06], [9.337, 1.757, 5.631], [6.716, 5.608, 6.491], [10.177, 4.098, 11.464], [8.079, 3.522, 7.088], [2.84, 0.066, 7.263], [6.01, 0.874, 8.254], [6.208, 6.67, 9.362], [5.057, 2.26, 5.912], [9.622, 5.495, 6.29], [9.453, 2.779, 10.844], [6.318, 2.638, 10.644], [3.342, 8.028, 7.538], [1.396, 0.926, 5.184], [5.08, 5.308, 6.479], [1.231, 3.808, 14.388], [9.816, 8.192, 11.09], [7.493, 1.018, 7.575], [1.852, 3.558, 12.88], [3.797, 6.039, 13.174], [1.676, 6.366, 6.078], [4.187, 5.739, 10.619], [6.41, 8.682, 13.395], [9.786, 2.776, 9.269], [4.261, 6.503, 5.68], [3.194, 9.546, 9.567], [7.322, 1.75, 13.846], [0.707, 5.04, 6.427], [0.231, 0.218, 12.283], [0.707, 1.94, 7.456], [1.8, 5.605, 11.361], [5.08, 1.998, 7.524], [7.872, 2.761, 11.118], [9.174, 5.324, 22.487], [3.917, 8.896, 17.258], [6.059, 10.084, 12.648], [3.923, 2.738, 23.592], [7.423, 2.739, 23.594], [4.006, 5.954, 17.902], [5.672, 6.687, 23.967], [4.011, 6.652, 19.972], [2.075, 10.77, 20.239], [5.556, 8.098, 19.528], [9.421, 10.737, 20.385], [0.435, 10.196, 15.727], [0.419, 9.461, 22.211], [9.175, 3.882, 24.016], [3.922, 9.46, 22.208], [5.617, 10.858, 20.328], [8.78, 2.117, 16.137], [3.926, 6.739, 22.008], [5.62, 2.913, 19.943], [2.606, 7.964, 19.077], [7.417, 9.459, 22.209], [9.167, 10.573, 22.494], [7.42, 6.74, 22.008], [9.168, 1.439, 23.966], [8.812, 8.016, 19.246], [9.246, 9.797, 18.625], [5.67, 10.577, 22.497], [7.427, 4.21, 22.2], [2.172, 3.88, 24.01], [0.465, 1.832, 20.013], [5.65, 5.596, 20.414], [5.652, 4.863, 16.964], [9.011, 5.563, 20.382], [0.423, 6.741, 22.007], [5.675, 5.327, 22.485], [5.671, 1.442, 23.973], [0.419, 7.984, 23.597], [6.81, 8.444, 17.109], [3.921, 7.985, 23.597], [8.091, 5.194, 13.597], [9.167, 9.128, 24.021], [7.436, 10.772, 18.55], [8.324, 3.371, 14.337], [0.596, 9.325, 17.906], [2.406, 9.888, 18.416], [0.421, 2.737, 23.591], [2.17, 6.685, 23.963], [3.925, 4.209, 22.198], [2.171, 1.438, 23.964], [0.419, 1.49, 22.007], [4.324, 3.29, 17.214], [7.235, 1.793, 19.956], [7.417, 7.984, 23.598], [1.349, 6.578, 17.256], [5.691, 9.635, 18.288], [2.17, 10.572, 22.492], [7.438, 6.558, 19.767], [3.732, 1.711, 16.098], [5.042, 8.208, 14.11], [5.786, 0.842, 16.487], [2.342, 5.557, 20.314], [9.19, 2.786, 19.812], [3.928, 1.49, 22.01], [2.17, 9.128, 24.02], [4.002, 1.869, 19.961], [10.386, 4.173, 17.616], [7.418, 1.49, 22.01], [0.423, 4.21, 22.196], [5.668, 9.131, 24.026], [2.174, 5.324, 22.485], [9.171, 6.687, 23.965], [5.673, 3.884, 24.012], [3.099, 7.058, 15.461], [2.224, 3.136, 15.504], [0.942, 5.414, 14.726], [2.188, 2.764, 19.518], [0.351, 0.356, 13.887], [0.422, 6.76, 15.706], [7.039, 1.993, 16.534], [9.158, 6.892, 16.004], [6.951, 7.446, 12.494], [4.034, 0.705, 18.306], [4.405, 1.398, 14.291], [8.117, 8.341, 15.991], [0.768, 8.38, 15.155], [5.764, 1.225, 13.223], [5.404, 5.905, 15.338], [9.34, 2.864, 17.869], [0.361, 6.657, 19.646], [1.676, 10.299, 11.629], [10.342, 1.307, 18.078], [2.133, 4.258, 17.735], [2.18, 0.418, 16.495], [3.061, 7.308, 17.198]]}, "run_times": ["melt and quench of 2 cells with the learned potential PET-MAD, 64 runs (166 atoms): 2,285 to 4,811 s each on 4 vCPUs (AMD EPYC, Intel Xeon).", "r²SCAN relaxation, 128 runs (166 atoms): 95 to 694 s each on 16 vCPUs (AMD EPYC, Intel Xeon).", "HSE06 single point, 4 runs (166 atoms): 393 to 558 s each on 16 vCPUs (AMD EPYC)."]}